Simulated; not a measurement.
{"formula": "PdGaCrO6", "space_group": "P4_2nm", "property": "electric field gradients and quadrupole couplings", "method": {"name": "r²SCAN", "program": "dft", "known_error": "In our tests on 74 crystals, none a known magnet or with a U, 83 quadrupole couplings lay typically 10% from the measured ones, but small ones can be far off, and in four salts with nearly degenerate d orbitals Fe's Mössbauer splittings were mostly 1.6 to 3 times too large."}, "notes": ["The gradients are for atoms at rest. Vzz is the tensor's principal value of largest size. A coupling is the size of eQVzz/h, for the isotope's tabulated quadrupole moment Q (Stone, IAEA, INDC(NDS)-0833, 2021). A site's number counts its element's sites in the structure's order.", "The gradients are those of the magnetic state, whose order, uneven filling of the orbitals or slight distortion can give a site a gradient or an asymmetry that the structure's symmetry forbids. Where it makes a site's atoms differ, the largest is given. An NQR line leaves out the hyperfine field of that order, which would split it.", "The remaining notes are on the crystal's structure and ground state.", "r²SCAN can choose the wrong magnetic order, or give one to a crystal that really has none."], "caution": "Some of these results are doubtful; see the notes after them.", "values": {"sites": {"Pd": {"Vzz_1e21_V_per_m2": null}, "Ga": {"Vzz_1e21_V_per_m2": -2.35, "asymmetry": 0.47, "Vzz_axis": "along c", "isotope": "69Ga", "quadrupole_coupling_size_MHz": 9.7, "highest_NQR_line_MHz": 5.03}, "Cr": {"Vzz_1e21_V_per_m2": 8.07, "asymmetry": 0.47, "isotope": "53Cr", "quadrupole_coupling_size_MHz": 29.3, "highest_NQR_line_MHz": 15.2}, "O1": {"Vzz_1e21_V_per_m2": 8.92, "asymmetry": 0.61, "isotope": "17O", "quadrupole_coupling_size_MHz": 5.52, "highest_NQR_line_MHz": 1.56}, "O2": {"Vzz_1e21_V_per_m2": 8.13, "asymmetry": 0.92, "isotope": "17O", "quadrupole_coupling_size_MHz": 5.03, "highest_NQR_line_MHz": 1.35}, "O3": {"Vzz_1e21_V_per_m2": -9.6, "asymmetry": 0.94, "isotope": "17O", "quadrupole_coupling_size_MHz": 5.94, "highest_NQR_line_MHz": 1.59}}}, "structure": {"cell": {"a": 4.47, "c": 8.937}, "sites": [["Pd", "2a", 0, 0, 0], ["Ga", "2a", 0, 0, 0.3323], ["Cr", "2a", 0, 0, 0.665], ["O", "4c", 0.1887, 0.1887, 0.5045], ["O", "4c", 0.1906, 0.1906, 0.8234], ["O", "4c", 0.2038, 0.2038, 0.1689]], "relaxed_in": "r²SCAN", "starting_structure": "a calculated one from the Alexandria database"}, "ground_state": {"method": "r²SCAN", "program": "dft", "energy_above_hull_meV_per_atom": 70, "magnetic_order": "antiferromagnetic"}, "notes_on_the_results": {"notes": ["In 10²¹ V/m², Vzz comes out as −0.98 (asymmetry 0.59) at Pd. That isn't given as a value, since it's what is left of large parts that cancel, on which our codes have disagreed.", "By Löwdin's projections, Ga's p orbital along the axis of Vzz holds 0.45 electrons, and the two across it 0.43 each on average. These counts move charge from anions to cations, so they compare only between sites with like neighbours, and to about 0.03 electron. In our tests an imbalance of under 0.2 electron followed the gradient poorly.", "Where the asymmetry is near 1, Vzz's sign and axis say little.", "The remaining notes are on the crystal's structure and ground state.", "Without a U, the gap in r²SCAN of a compound with moments on an open d shell can be several times too narrow."]}, "run_times": {"this_property": ["r²SCAN single point with electric field gradients (18 atoms, 216 k-points, spin-polarised): 32 s on 16 vCPUs (AMD EPYC).", "r²SCAN single point (18 atoms, 216 k-points, spin-polarised): 37 s on 16 vCPUs (AMD EPYC).", "Together these used 18 vCPU-minutes."]}}